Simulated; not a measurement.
{"formula": "YRuRhGe2", "space_group": "I-4m2", "property": "Mössbauer parameters", "of": {"nucleus": "99Ru"}, "method": {"name": "r²SCAN", "program": "dft", "known_error": "In our tests its isomer shifts missed 11 measured ones by 0.06 mm/s on average, of a range of 1.9."}, "notes": ["The parameters are for atoms at rest. Velocities are for the γ ray of 89.4 keV. The coupling is eQVzz, for the excited level's tabulated quadrupole moment Q of +231 mb (Stone, IAEA, INDC(NDS)-0833, 2021).", "The isomer shift is against Ru metal, from the density at the nucleus by a straight line that is fitted to the measured shifts of 11 sites. Four of those are complex ions, which we calculated in salts of our own choice. We haven't compared this nucleus's calculated couplings with measured ones."], "caution": "Some of these results are doubtful; see the notes after them.", "structure": {"cell": {"a": 4.175, "c": 10.04}, "sites": [["Y", "2a", 0, 0, 0], ["Ru", "2c", 0, 0.5, 0.25], ["Rh", "2d", 0, 0.5, 0.75], ["Ge", "4e", 0, 0, 0.3734]], "relaxed_in": "r²SCAN", "starting_structure": "a calculated one from the Open Quantum Materials Database"}, "values": {"sites": {"Ru": {"isomer_shift_mm_per_s": -0.47, "quadrupole_coupling_mm_per_s": -0.02}}}, "ground_state": {"method": "r²SCAN", "program": "dft", "energy_above_hull_meV_per_atom": 0, "magnetic_order": "none"}, "notes_on_the_results": {"notes": ["At Ru, a coarser mesh of k-points changes the quadrupole coupling by 0.01 mm/s.", "So its gradient, in 10²¹ V/m², isn't given as a value: Vzz = −0.194 along c and η = 0.", "By Löwdin's projections, Ru's d orbitals hold 7.53 electrons, and dxy + dx²−y² − (dxz + dyz)/2 − dz² is −0.16, with z along the axis of Vzz. These counts move charge from anions to cations, so they compare only between sites with like neighbours, and to about 0.03 electron. A positive imbalance makes Vzz more positive, but uneven p orbitals, which aren't counted, often outweigh it."]}, "run_times": {"this_property": ["r²SCAN single point with electric field gradients, 2 runs (5 atoms): 21 s (2,025 k-points) and 37 s (4,608 k-points) on 4 vCPUs (AMD EPYC).", "r²SCAN single point (5 atoms, 972 k-points): 17 s on 4 vCPUs (AMD EPYC).", "Together these used 5.0 vCPU-minutes."]}}